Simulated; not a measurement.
{"formula": "Ba3Sr8Ca3", "space_group": "C2/m", "property": "relaxed structure and formation energy", "method": {"name": "r²SCAN", "program": "dft", "known_error": "On alloys and other crystals with few anions or none in our tests, it missed measured formation enthalpies by 0.05 eV per atom and volumes by 1.5% on average. Its competing phases and elements may have used any of our builds. Put on one zero, their energies agreed within 0.13 meV per atom in nine of ten, but about one magnetic run in fifty ended in another state."}, "notes": ["The hull is built from a list of measured and predicted phases of these elements, in the same method. Most of those were relaxed by a learned potential and then loosely by DFT, which in a few left the potential's cell as it was.", "The states at the Fermi level are averaged over about 0.1 eV.", "A label such as Ba1 counts that element's sites, in the structure's order.", "The formation energy is relative to bcc Ba, fcc Sr (ferromagnetic in r²SCAN, unlike the real metal; the moments lower that metal by about 8 meV per Sr atom) and fcc Ca.", "Our list of phases has no other structure of this formula, so none was compared."], "caution": "Some of these results are doubtful; see the notes after them.", "values": {"formation_energy_eV_per_atom": 0.047, "energy_above_hull_meV_per_atom": 60, "cohesive_energy_eV_per_atom": 1.86, "band_gap_eV": 0.0, "states_at_fermi_level_per_eV_per_atom": 0.87, "unenhanced_sommerfeld_coefficient_mJ_per_K2_per_mol_of_atoms": 2.05, "density_g_per_cm3": 2.59, "volume_Å3_per_atom": 56.48, "magnetic_order": "ferromagnetic", "kind_of_order_is_decided_in_this_method": false, "net_moment_μB_per_formula_unit": 2.66, "dimensions_of_bonding": 3, "is_polar": false, "nearest_neighbours_Å": {"Ba–Sr": 3.93, "Sr–Ca": 4.04, "Ba–Ba": 4.22}, "neighbours": {"Ba1": "2 Ba at 4.22 Å (180° apart), 4 Ca at 4.66 Å and 6 Sr (4 at 4.78 and 2 at 4.82 Å)", "Ba2": "5 Sr at 3.93 to 4.34 Å, 4 Ca (2 at 4.21 and 2 at 4.30 Å) and 2 Ba at 4.22 Å", "Sr1": "4 Ba (1 at 4.03, 2 at 4.34 and 1 at 4.82 Å), 2 Ca at 4.08 Å and 6 Sr (4 at 4.22 and 2 at 4.59 Å) [anticuboctahedron]", "Sr2": "2 Ca at 4.04 Å and 9 Sr at 4.05 to 4.40 Å", "Sr3": "1 Ba at 3.93 Å, 6 Sr at 4.05 to 4.25 Å and 4 Ca (2 at 4.14 and 2 at 4.25 Å)", "Sr4": "3 Ba (1 at 4.12 and 2 at 4.78 Å) and 7 Sr (1 at 4.15, 2 at 4.19 and 4 at 4.22 Å)", "Ca1": "4 Sr at 4.14 Å, 4 Ba at 4.21 Å and 2 Ca at 4.22 Å", "Ca2": "6 Sr (2 at 4.04, 2 at 4.08 and 2 at 4.25 Å), 2 Ca at 4.22 Å and 4 Ba (2 at 4.30 and 2 at 4.66 Å)"}, "lowest_mixture_of_other_formulas": [{"formula": "Sr2Ca", "space_group": "P-3m1", "share_of_atoms": 0.643, "formation_energy_eV_per_atom": -0.01, "structure_is_from": "our own calculations"}, {"formula": "BaSr", "space_group": "C2/m", "share_of_atoms": 0.26, "formation_energy_eV_per_atom": -0.016, "structure_is_by_analogy": true}, {"formula": "Ba13Sr2", "space_group": "P-1", "share_of_atoms": 0.097, "formation_energy_eV_per_atom": -0.022, "structure_is_from": "Alexandria"}], "energy_above_that_mixture_meV_per_atom": 60}, "structure": {"cell": {"a": 27.374, "b": 4.216, "c": 18.165, "beta": 131.03}, "sites": [["Ba", "2a", 0, 0, 0], ["Ba", "4i", 0.3532, 0, 0.2438], ["Sr", "4i", 0.1698, 0, 0.9859], ["Sr", "4i", 0.1722, 0, 0.364], ["Sr", "4i", 0.3543, 0, 0.4613], ["Sr", "4i", 0.4992, 0, 0.7628], ["Ca", "2c", 0, 0, 0.5], ["Ca", "4i", 0.2989, 0, 0.7944]], "relaxed_in": "r²SCAN", "before_relaxation": {"source": "a calculated one from the Alexandria database", "space_group": "C2/m", "cell": {"a": 26.972, "b": 4.196, "c": 18.102, "beta": 131.38}, "sites": [["Ba", "2a", 0, 0, 0], ["Ba", "4i", 0.3585, 0, 0.2475], ["Sr", "4i", 0.1718, 0, 0.9876], ["Sr", "4i", 0.1742, 0, 0.3648], ["Sr", "4i", 0.3589, 0, 0.4682], ["Sr", "4i", 0.4983, 0, 0.7734], ["Ca", "2c", 0, 0, 0.5], ["Ca", "4i", 0.2978, 0, 0.7943]]}}, "notes_on_the_results": {"notes": ["DFT reaches this structure both by itself and after a learned potential has taken the relaxation's first steps. No distortion of lower symmetry was looked for, except any that an order of spins or orbitals brings, so the crystal may be unstable against one.", "The magnetic order is undecided, since the lowest states are too close to rank with confidence. DFT often gives a metal weak moments that the real one lacks, so this one's may not be real."]}, "run_times": {"relaxation_and_ground_state": ["The learned potential PET-MAD, first guess at the structure, which DFT may not use (14 atoms): 14 s on 4 vCPUs (Intel Xeon).", "r²SCAN single point, 3 runs (14 atoms): from 19 s (40 k-points, light settings) to 2.0 min (12 k-points, spin-polarised) on 4 vCPUs (AMD EPYC), summing to 3.3 min.", "r²SCAN single point, 7 runs (spin-polarised, light settings): from 25 s (14 atoms, 40 k-points) to 5.3 min (56 atoms, 20 k-points) on 16 vCPUs (AMD EPYC), summing to 12 min.", "r²SCAN relaxation, 8 runs (spin-polarised): from 37 s (14 atoms, 20 k-points, 4 steps) to 25 min (56 atoms, 27 k-points, 12 steps) on 16 vCPUs, summing to 48 min.", "r²SCAN single point with band energies (14 atoms, 135 k-points, bands at 96 k-points, spin-polarised): 1.9 min on 16 vCPUs (AMD EPYC).", "Together these used 17 vCPU-hours."]}}